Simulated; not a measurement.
{"formula": "BaCeN2", "space_group": "P6_3/mmc", "property": "lattice thermal conductivity", "of": {"temperature_K": 600}, "method": {"name": "the phonons' Boltzmann equation with three-phonon, four-phonon and isotope scattering, and wave-like tunnelling between branches, on forces from r²SCAN", "program": "The DFT code, phono3py 4.13 and FourPhonon 1.3, with our own scripts for the force constants", "known_error": "In our tests near 300 K, some in PBEsol, crystals that were too anharmonic for this method or had imaginary modes came out at 0.3 to 4 times the measured value."}, "notes": ["The crystal is taken as perfectly ordered, and any mixing of its elements on one kind of site, as in a solid solution, would usually lower the conductivity, and greatly if their masses differ widely.", "Wavevectors q are in the reciprocal axes of the conventional cell."], "caution": "Some of these results are doubtful; see the notes after them.", "values": {"conductivity_W_per_m_K": null}, "structure": {"cell": {"a": 3.669, "c": 12.651}, "sites": [["Ba", "2c", "1/3", "2/3", 0.25], ["Ce", "2a", 0, 0, 0], ["N", "4f", "1/3", "2/3", 0.5967]], "relaxed_in": "r²SCAN", "starting_structure": "a calculated one from the Materials Project"}, "ground_state": {"method": "r²SCAN", "program": "dft", "energy_above_hull_meV_per_atom": 0, "magnetic_order": "none"}, "notes_on_the_results": {"notes": ["The conductivity isn't settled, since at 600 K the calculated widths of its phonons are on average 13.0% of their frequencies, and we trust this perturbation theory only up to 8%. The fitted force constants give no imaginary phonon.", "The solution itself came to 1.66 W/(m K), as a mean over directions. That and the figures below may be far off, and count as no values. In our tests, crystals that were too anharmonic mostly came out at 0.4 to 0.9 times their measured conductivities, but CuI at 4 times. The force constants were fitted to the forces in 78 randomly displaced supercells, with Born charges found by perturbation theory with r²SCAN.", "By direction, the solution came to 1.62 W/(m K) in the plane of a and b, and 1.73 along c.", "The heat capacity is 2.19 MJ/(m³ K). In displacements as large as classical thermal motion's, the cubic forces are 20% of the harmonic ones. The strongest bonds set that figure, which says little of a loosely held atom. Over all the modes, most of which carry little heat, the phonons' widths are on average 13.0% of their frequencies. Four-phonon collisions make 17% of the scattering of those that carry the heat.", "Half of the heat is carried by phonons below 72 cm⁻¹, and nine tenths below 249, in a spectrum that reaches 491. Half is carried by free paths of over 3.1 nm, in modes that hold 3.4% of the heat capacity. Half is carried by phonons that are faster than 2.3 km/s, and half by those that live longer than 1.5 ps. These medians follow whichever modes still carry the heat, so more scattering can raise them.", "By frequency, in steps of 50 cm⁻¹ from zero, the shares of the heat are 34, 34, 16, 3, 3, 2, 2 and 3%, with 3% above 400. By branch, counted from the lowest at each wavevector, the first 6 carry 13, 16, 16, 11, 8 and 4%, and the other 18 together 32%.", "These are the 8 modes with the largest shares of the heat on this mesh of 1,445 wavevectors, each with its number of equivalent wavevectors, its frequency, speed and lifetime, and their joint share: branch 2 at q = (1/17, 0, 1/5), ×12, 25 cm⁻¹, 3.0 km/s, 15 ps, 4.1%; branch 3 at q = (0, 0, 1/5), ×2, 29 cm⁻¹, 5.5 km/s, 22 ps, 3.6%; branch 3 at q = (1/17, 0, 0), ×6, 32 cm⁻¹, 4.9 km/s, 6.7 ps, 3.0%; branch 3 at q = (1/17, 0, 1/5), ×12, 39 cm⁻¹, 4.6 km/s, 4.4 ps, 2.8%; branch 1 at q = (1/17, 0, 1/5), ×12, 19 cm⁻¹, 2.4 km/s, 11 ps, 1.8%; branch 5 at q = (1/17, 0, 2/5), ×12, 60 cm⁻¹, 4.8 km/s, 3.3 ps, 1.8%; branch 1 at q = (1/17, 0, 0), ×6, 13 cm⁻¹, 2.1 km/s, 20 ps, 1.7%; branch 2 at q = (1/17, 0, 0), ×6, 15 cm⁻¹, 2.4 km/s, 16 ps, 1.6%. The modes nearest Γ also stand for the longer waves that the mesh misses, so their shares, and those of the lowest frequencies, depend on the mesh. The four-phonon rates are sampled at random, so the lifetime and share of a mode that is scattered mostly that way can be far off.", "It would be 16% higher without four-phonon scattering, the same with one isotope of each element, and 1% lower by relaxation times, which treat every collision as resisting the flow. Tunnelling between modes gives 27% of it, or 0.45 W/(m K), which is left out of the shares of the heat above. Our own correction for the longest sound waves, which phono3py's mesh samples poorly, gives 6% of the conductivity. In grains of 100 nm, whose walls scatter every phonon, it is 1.52 W/(m K), or 92% as much. That includes 0.45 W/(m K) of tunnelling, which was calculated again with the walls' scattering added to the modes' widths. Of the heat in those grains, tunnelling aside, half is carried below 79 cm⁻¹ and nine tenths below 270, and the lowest three branches carry 40%. Tunnelling isn't calculated again for the mean values without four-phonon scattering and with one isotope of each element, but is held at 0.45 W/(m K).", "By the fitted force constants, the lowest optical mode at Γ is 52 cm⁻¹, moving the atoms mostly perpendicular to c, with 89% of its kinetic energy on Ce and 11% on N; and the lowest mode of the waves that double the cell, at A, is 29 cm⁻¹, moving the atoms mostly perpendicular to c, with 50% of its kinetic energy on Ce and 41% on Ba. Under 40 cm⁻¹ the fit can be off by tens of cm⁻¹, and can hide a weak instability. A mode can be low because its atoms are heavy, so these shares needn't show which atom is held most loosely.", "At 600 K its phonons are strongly damped. Heat then also shifts their frequencies, which is left out, and can change the value by a third or more.", "A separate calculation of its harmonic spectrum, by frozen waves, found no imaginary mode at its own wavevectors.", "The remaining notes are on the crystal's structure and ground state.", "Learned potentials relaxed some other structures of this formula and put them higher, and DFT didn't calculate them, so one may still be lower.", "At its size, the gap in r²SCAN is typically 20 to 40% too narrow, by our tests, and can be under half the real one."]}, "run_times": {"this_property": ["Drawing of randomly displaced supercells: 1 s on 4 vCPUs (Intel Xeon).", "r²SCAN single point, 60 runs: from 9 s (40 atoms, 10 k-points) to 20 s (40 atoms, 24 k-points) on 16 vCPUs (AMD EPYC), summing to 12 min.", "r²SCAN single point, 22 runs: from 18 s (24 atoms, 18 k-points) to 39 s (32 atoms, 15 k-points) on 4 vCPUs (AMD EPYC), summing to 9.2 min.", "r²SCAN DFPT permittivity and Born charges with their ground state (8 atoms, 243 k-points, 400-point k-mesh for the field's response in a reduced basis, 1,024-point k-mesh for the sum of the electric susceptibility): 86 s on 16 vCPUs (AMD EPYC).", "phono3py and FourPhonon, phonon Boltzmann transport with three-phonon scattering and randomly sampled four-phonon processes, after a fit of force constants to given forces (8 atoms, 1,445 three-phonon q-points): 5.1 min on 16 vCPUs (AMD EPYC).", "Together these used 5.7 vCPU-hours."]}}